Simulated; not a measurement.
{"formula": "InTaS2", "space_group": "P6_3/mmc", "property": "relaxed structure and formation energy", "method": {"name": "r²SCAN", "program": "dft", "known_error": "On compounds other than oxides and halides in our tests, it missed measured formation enthalpies by 0.06 eV per atom and volumes by 1.6% on average. Its competing phases and elements may have used any of our builds. Put on one zero, their energies agreed within 0.13 meV per atom in nine of ten, but about one magnetic run in fifty ended in another state."}, "notes": ["A learned potential took the relaxation's first steps, and DFT finished it. No distortion of lower symmetry was looked for, except any that an order of spins or orbitals brings, so the crystal may be unstable against one.", "The values with spin–orbit coupling rest on a further run, with no atom moved. All the others leave it out.", "The hull is built from a list of measured and predicted phases of these elements, in the same method. Most of those were relaxed by a learned potential and then loosely by DFT, which in a few left the potential's cell as it was.", "In our tests the cohesive energies of 22 transition metals missed by 0.4 eV per atom on average, and a compound carries its elements' errors in proportion.", "The states at the Fermi level are averaged over about 0.1 eV.", "A crystal with this formula and space group has been made, but this one began from another, predicted structure, and needn't have the same arrangement of atoms.", "The formation energy is relative to tetragonal In, bcc Ta and orthorhombic S₈."], "caution": "Some of these results are doubtful; see the notes after them.", "values": {"formation_energy_eV_per_atom": -1.004, "energy_above_hull_meV_per_atom": 0, "cohesive_energy_eV_per_atom": 5.07, "band_gap_eV": 0.0, "states_at_fermi_level_per_eV_per_atom": 0.35, "unenhanced_sommerfeld_coefficient_mJ_per_K2_per_mol_of_atoms": 0.83, "density_g_per_cm3": 7.14, "volume_Å3_per_atom": 20.93, "magnetic_order": "none", "formation_energy_with_spin_orbit_eV_per_atom": -0.999, "band_gap_with_spin_orbit_eV": 0.0, "states_at_fermi_level_with_spin_orbit_per_eV_per_atom": 0.34, "dimensions_of_bonding": 3, "is_polar": false, "nearest_neighbours_Å": {"Ta–S": 2.46, "In–S": 2.85}, "neighbours": {"In": "2 S at 2.85 Å (180° apart) and 6 In at 3.31 Å", "Ta": "6 S at 2.46 Å and 6 Ta at 3.31 Å [TaS₆ trigonal prism]", "S": "3 Ta at 2.46 Å and 1 In at 2.85 Å"}, "lowest_mixture_of_other_formulas": [{"formula": "In2Ta3S6", "space_group": "R32", "share_of_atoms": 0.917, "formation_energy_eV_per_atom": -1.062, "structure_is_from": "the Materials Project"}, {"formula": "In", "share_of_atoms": 0.083}], "energy_above_that_mixture_meV_per_atom": -31}, "structure": {"cell": {"a": 3.314, "c": 17.609}, "sites": [["In", "2a", 0, 0, 0], ["Ta", "2c", "1/3", "2/3", 0.25], ["S", "4e", 0, 0, 0.1618]], "relaxed_in": "r²SCAN", "before_relaxation": {"source": "a calculated one from the Alexandria database", "space_group": "P6_3/mmc", "cell": {"a": 3.324, "c": 17.949}, "sites": [["In", "2a", 0, 0, 0], ["Ta", "2c", "1/3", "2/3", 0.25], ["S", "4e", 0, 0, 0.1626]]}}, "notes_on_the_results": {"notes": ["Through its 6 S, Ta shares edges with 6 Ta. That count leaves out In.", "Another structure of this formula, one from the Materials Project in space group P-6m2, lies 4 meV per atom below the crystal, which counts as a tie, and has nearly the same volume.", "The relaxed crystal is itself among the listed phases, one from our own calculations.", "No lower state came from starting with parallel or opposed spins."]}, "run_times": {"relaxation_and_ground_state": ["The learned potential PET-MAD, first guess at the structure, which DFT may not use (8 atoms): 17 s on 4 vCPUs (AMD EPYC).", "r²SCAN single point, 9 runs (8 atoms): from 6 s (242 k-points, light settings) to 16 s (242 k-points, spin-polarised, light settings) on 4 vCPUs (Intel Xeon), summing to 87 s.", "r²SCAN single point, 3 runs (spin-polarised, light settings): from 9 s (16 atoms, 108 k-points) to 21 s (32 atoms, 72 k-points) on 16 vCPUs (AMD EPYC), summing to 40 s.", "r²SCAN relaxation (8 atoms, 363 k-points, 6 steps): 17 s on 4 vCPUs (Intel Xeon).", "r²SCAN relaxation (8 atoms, 675 k-points, 5 steps): 6 s on 16 vCPUs (AMD EPYC).", "r²SCAN single point with band energies (8 atoms, 432 k-points, bands at 138 k-points): 5 s on 16 vCPUs (AMD EPYC).", "r²SCAN single point with density of states (8 atoms, 162 k-points, 1,296-point k-mesh for the density of states): 13 s on 4 vCPUs (Intel Xeon).", "r²SCAN+SOC single point with density of states (8 atoms, 162 k-points, 1,296-point k-mesh for the density of states): 13 s on 16 vCPUs (AMD EPYC).", "Together these used 26 vCPU-minutes."]}}